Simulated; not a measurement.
{"film": "amorphous In–W oxide (In:W = 5:1)", "defect": "one added H", "series": "Added H atoms in amorphous In–W oxide (In:W = 5:1), from site to site", "method": "Plane-wave PAW DFT in our DFT code, at the one k-point (¼, ¼, ¼) and at the film's own fixed lattice. r²SCAN found the structures, with the middle of a smooth cutoff at 330 eV in the searches and then at 540 eV. HSE06, DD-PBE0 and HISS are single points at those structures, at 510 eV. DD-PBE0 has 1/ε∞ = 0.258 of exact exchange, by the film's calculated ε∞, and HISS is a double range-separated hybrid. An even number of electrons was relaxed without spin, and then tested for a lower magnetic state in r²SCAN, but in the hybrids' single points only at saddles with a narrow gap, and where W has about a fifth or more of r²SCAN's highest filled level. \"HSE06, relaxed\" is no single point, but has each structure converged again in HSE06. At each charge DFT relaxed starting structures about the site, and for a full shell that stayed there a learned potential proposed more. The lowest form at the site was taken, which needn't be the lowest in the cell. Where hops were searched, it then settled, step by step, into any lower minimum that it reaches with its electrons kept, either over less than 0.2 eV or, if that minimum is no hop away, by a way no higher than its lowest hop. Values are for the settled form unless they say otherwise. No search was made for single electrons on one or two W ions, which r²SCAN may not hold. H was searched throughout one sphere, of radius 3.5 Å about an O, so its forms lie at different places. At +1 it's a hydroxyl. At −1 it was searched as H⁻ on metal, and separately as a hydroxyl beside two electrons that metals trap within 4.2 Å of the H, and a level takes the lower of those in each method unless it says otherwise. That second search mostly began by drawing two metals together as the O between them made way, or by making room for a lone pair on any Sn, Sb or Ge. It had no learned potential, hops or settling, so how fast its form arises is unknown, and charge 0 wasn't started from it. A formation energy has the Fermi level at the conduction edge, counts O from ½O₂ and H from ½H₂ at rest, and has Kumagai and Oba's correction for a charge's images. A level (q/q′) is the Fermi level at which those charges tie. Levels are counted from the same method's conduction edge in the perfect cell, with its atoms at rest, so a negative one is in the gap and a positive one in the band. That edge is at Γ, from a 2×2×2 mesh. Electrons that spread over more than a quarter of the atoms are the band's, and give no value. Atoms' shares and charges, lengths and harmonic wavenumbers are r²SCAN's. A free energy adds the ideal gas and three modes for each atom that comes or goes, and no other change in the film's vibrations or edges. To see whether the glass itself had relaxed, each full shell's form was undone, with any missing O put back in the best of up to 25 holes. A form one hop away wasn't, and may include such a gain. It's the end of one of the lowest few hops, and others may end lower. A metal counts as bonded to O and to H within 2.65 and 2.45 Å for In and 2.55 and 2.25 Å for W. A bond to O is broken or made if it passes that by 0.15 Å on both sides. Coordinates are in Å from the O, the vacant site, the H or the middle of two H.", "film's_making": "The film is modelled by 6 cubic and periodic cells of 165 atoms, with no surface and no hydrogen of their own. They're fully oxidised (In at +3, W at +6), so no cation dopes them, and they have no carriers. A learned potential cooled each from a melt, at 30 K/ps from 1,900 to 700 K, at no pressure. Its cations began mixed at random, and cells so small can't show whether they would separate. r²SCAN relaxed the cells to zero pressure, though a cube keeps a shear stress, mostly of 1 to 2 GPa, and aged them: it put a vacancy (neutral, and +2) or a proton at each O, or a hydride beside each metal atom, relaxed, undid that and relaxed again, and kept forms that were over 0.04 eV lower with no O–O or metal–metal bond. A wider search can still find lower ones. A sputtered or ALD film isn't made so, and its structure may differ.", "known_errors": "A random sample of defects was repeated, across some tens of amorphous oxides of In or Sn with various other cations. At the same structures, 34 r²SCAN levels differed in VASP by 0.03 eV, and 70 formation energies by 0.05 (root mean squares; 2 and 4% of the gap). From each method's conduction edge, 136 levels lay on average 0.53 eV higher in r²SCAN than in the RPA with G₀W₀'s edge, and 0.38 higher in HSE06 (20 and 14% of G₀W₀'s gap). DD-PBE0's and HISS's differed from the RPA's by 2 and 4% of it (root mean squares), though their gaps are 19 and 23% wider. None of those was a one-electron level, or that of a hydroxyl's own search. At 16 sites in ten oxides with other cations than In, Ga and Zn, about 50% more starts were added to r²SCAN's search for a hydroxyl at −1. Fourteen kept their energy within 0.05 eV. One came out 0.09 eV higher, and one 0.74 lower, which lowers its level by about a third of r²SCAN's gap. The following tests are of the same methods in amorphous In–Ga–Zn oxides. At 34 sites r²SCAN's search was repeated with twice the effort and another seed. Of their 60 forms, 49 kept their energy within 0.05 eV. Seven came out lower, by up to 0.4 eV (about 30% of r²SCAN's gap), and four higher, by up to 0.75. Forms in five compositions were relaxed again in cells eight times as large, in r²SCAN at the lower cutoff and with no new search. Some bare vacancies then gave their electrons to the band, and fell by 0.4 to 1.5 eV (30% of r²SCAN's gap or more), so the small cell can hold forms that a film wouldn't. They were all three neutral ones whose filled level lay within 0.3 eV of the conduction edge, three of 13 from there to 0.7, and seven of nine at +1 within 0.6, but none of 13 deeper forms. With electrons kept at the defect, 39 levels moved by 0.05 eV (root mean square; 4% of that gap), and 81 formation energies by 0.06, but 20 others, in which more than five atoms move over 0.5 Å, by 0.18 (15%). Those tests were made before the hydroxyl was searched at −1. With about twice the starts its energy stayed within 0.05 eV at 17 of 24 sites, fell at six, by up to 0.3 eV (about 25% of r²SCAN's gap), and rose at one, by 0.4. A site then also starts from the whole cell's other minima, which lowered about one in eight, by a median of 0.3 eV and up to 1.2. Others may be missed by as much. In cells eight times as large, 20 forms with two electrons trapped beside one H were relaxed again too. Five of the nine whose filled level lay over r²SCAN's conduction edge or within 0.3 eV of it gave them to the band, but none of 11 deeper ones. With their electrons kept, their levels moved by 0.05 eV (root mean square; 3% of r²SCAN's gap). With the hydroxyl, 13 r²SCAN levels differed in VASP by 0.02 eV (2% of the gap), and 11 lay on average 0.57 eV over the RPA's, HSE06's 0.36 over, DD-PBE0's 0.04 under and HISS's 0.06 over (19, 12, 1 and 2% of G₀W₀'s gap). The correction for images puts its whole charge at the H, which by a model of two point charges lowers its level by about 0.02 eV.", "lab_check": "Nothing that this method gives for defects in this film has been checked against measurements. Against six measured amorphous oxides with Sn or Mg, HSE06's gaps were on average 31% too narrow, and HISS's and DD-PBE0's 12 and 15% off (root mean squares). What follows is of the same method in oxides of In, Ga and Zn alone. We found no measured thermodynamic level or formation energy of this defect in an amorphous film, so those and their trends with composition are unchecked. r²SCAN and HSE06 make H a shallow donor in crystalline ZnO, In₂O₃ and β-Ga₂O₃, as H or muonium is observed to be, while DD-PBE0 and HISS put its (+1/−1) level 0.3 eV under β-Ga₂O₃'s conduction edge. In dense amorphous InGaZnO₄ each method makes the lowest H⁺ stabler than the lowest H⁻ up to the conduction edge, in all eight cells, and in HSE06 no neutral atom was stable at any of 58 sites, as measured carriers and muons imply. A hydroxyl beside two trapped electrons, which was searched after that check, is stabler than the cell's lowest H⁺ at the edge in one of them in DD-PBE0 and HISS, and in none in r²SCAN or HSE06. With no bar set, H⁻'s filled level there (at the 50 or so sites where it stood out from the valence band) was on average 27% shallower in HSE06 than a measured state that grows with H but may be OH's, and 3 to 6% deeper in HISS and DD-PBE0. Five of hydrogen's harmonic wavenumbers in crystalline ZnO and In₂O₃ were 5.3% from measured ones in r²SCAN (root mean square, with the stretches' anharmonicity taken out), which just misses our bar of 5%. HSE06's gap of amorphous InGaZnO₄ is 21% under measured ones, and DD-PBE0's and HISS's are 8 to 9% over.", "cell": {"atoms": "In50 W10 O105", "side_Å": 13.17, "film's_density_g/cm³": 6.73}, "site": "cell 6, site 91, an O that was chosen at random, apart from its cell's others", "cell's_gap_eV": {"r²SCAN": 1.83, "HSE06": 2.83, "DD-PBE0": 3.62, "HISS": 3.72, "HSE06, relaxed": 2.87}, "calculated_static_permittivity_in_the_correction": 15.1, "charges": [{"charge": "+1", "starting_structures": "56, of which 8 went to another place or bonding", "hydrogen_is": "a hydroxyl", "hydrogen": [{"nearest_O_Å": 0.984, "next_O_Å": 1.92, "between_those_O_Å": 2.82, "nearest_O's_metals": "In at 2.22 Å (5 O), In at 2.29 Å (5 O), In at 2.31 Å (5 O)", "Bader_charge_e": 0.64}], "from_the_chosen_site_Å": 3.21, "film's_change": {"furthest_move": "In by 0.15 Å"}, "atoms_within_3.5_Å_xyz": "H 0.00 0.00 0.00; O -0.08 -0.96 0.19; O -0.05 1.84 0.53; O 0.87 0.04 -2.50; In 1.70 -1.90 1.27; In -0.71 -2.38 -1.40; In -1.71 -1.47 1.75; O -1.50 2.14 -1.64; In 1.59 1.99 1.83; O 1.94 -0.16 2.52; W -1.01 3.30 -0.04; O 2.29 -2.04 -1.59", "H's_wavenumbers_cm⁻¹": [3412, 969, 822], "formation_energy_eV": {"r²SCAN": -0.79, "HSE06": -0.57, "DD-PBE0": -0.23, "HISS": -0.24, "HSE06, relaxed": -0.54}, "of_which_the_images'_correction_in_r²SCAN_eV": 0.1, "to_add_for_a_free_energy_eV": {"for its H, against 0.05 bar of H₂": {"100 °C": 0.44, "250 °C": 0.56}}}, {"charge": "0", "searched_without": "any start from the hydroxyl beside trapped electrons, which with one electron may be a form too, and the lowest", "starting_structures": "2, of which 1 trapped their charge elsewhere in the film and 1 gave electrons to the conduction band", "no_form": "r²SCAN found none here, and the hybrids weren't tried."}, {"charge": "−1", "searched_as": "H⁻ on metal", "starting_structures": "45, of which 9 went to another place or bonding and 7 gave electrons to the conduction band", "hydrogen_is": "H on metal", "hydrogen": [{"nearest_O_Å": 2.574, "its_metals": "In at 1.82 Å (4 O), In at 1.97 Å (4 O)", "Bader_charge_e": -0.4}], "from_the_chosen_site_Å": 3.16, "film's_change": {"furthest_move": "O by 2.09 Å", "move_over_0.5_Å": "1 O and 1 In", "bonds_broken": "1 In–O", "bonds_made": "1 In–O"}, "atoms_within_3.5_Å_xyz": "H 0.00 0.00 0.00; In 1.08 -0.66 1.31; In -1.38 -0.61 -1.27; O 1.79 -0.87 -1.64; O -2.42 0.99 -0.26; O 0.29 1.24 -2.43; O -0.84 -1.46 2.22; O -0.07 -2.91 -0.45; In -2.55 -0.02 1.58; O 1.38 1.09 2.62; O -2.77 -1.68 0.09; O 3.14 -0.36 0.86; O -0.46 3.24 0.53; O -0.46 -1.57 -2.92; W 1.86 0.48 -2.79", "H's_wavenumbers_cm⁻¹": [1535, 766, 655], "highest_filled_Kohn–Sham_level_with_over_8%_on_H,_where_near_or_over_the_valence_edge_eV": {"HSE06": -2.72, "DD-PBE0": -3.49, "HISS": -3.53}, "formation_energy_eV": {"r²SCAN": 1.05, "HSE06": 1.07, "DD-PBE0": 0.72, "HISS": 0.8, "HSE06, relaxed": 1.03}, "of_which_the_images'_correction_in_r²SCAN_eV": 0.1, "a_lower_form_one_hop_away": {"hop": "from H on metal to a hydroxyl", "barrier_in_r²SCAN_eV": 0.5, "formation_energy_eV": {"r²SCAN": -0.03, "HSE06": -0.15, "DD-PBE0": -0.49, "HISS": -0.29, "HSE06, relaxed": -0.21}}, "to_add_for_a_free_energy_eV": {"for its H, against 0.05 bar of H₂": {"100 °C": 0.3}}}, {"charge": "−1", "searched_as": "a hydroxyl beside two trapped electrons", "starting_structures": "94, of which 26 went to another place or bonding, 22 gave electrons to the conduction band and 8 trapped their charge elsewhere in the film. The structure given was relaxed from a minimum of another search in this cell", "hydrogen_is": "a hydroxyl", "hydrogen": [{"nearest_O_Å": 0.971, "next_O_Å": 2.13, "between_those_O_Å": 2.99, "nearest_O's_metals": "In at 2.13 Å (5 O), In at 2.14 Å (5 O)", "Bader_charge_e": 0.62}], "trapped_electrons": {"of_the_highest_filled_level": "In with 3 O has 38% (and gains 0.88 e)"}, "from_the_chosen_site_Å": 3.23, "film's_change": {"furthest_move": "In by 1.18 Å", "move_over_0.5_Å": "2 In and 1 O", "bonds_broken": "3 In–O", "bonds_made": "2 In–O"}, "atoms_within_3.5_Å_xyz": "H 0.00 0.00 0.00; O -0.06 -0.95 0.20; O -0.25 1.99 0.71; O 0.65 0.15 -2.38; In -0.95 -2.25 -1.25; In 1.37 -1.81 1.54; In -2.71 -0.73 1.25; O -1.73 2.29 -1.46; O 1.69 -0.01 2.76; In 1.34 2.13 2.07; O 2.08 -2.00 -1.56; O 2.91 1.55 0.83", "H's_wavenumbers_cm⁻¹": [3645, 966, 456], "trapped_electrons'_Kohn–Sham_level_eV": {"r²SCAN": -0.21, "HSE06": -0.63, "DD-PBE0": -1.33, "HISS": -0.94, "HSE06, relaxed": -0.86}, "formation_energy_eV": {"r²SCAN": 0.19, "HSE06": 0.08, "DD-PBE0": -0.25, "HISS": 0.0, "HSE06, relaxed": 0.02}, "of_which_the_images'_correction_in_r²SCAN_eV": 0.09, "to_add_for_a_free_energy_eV": {"for its H, against 0.05 bar of H₂": {"100 °C": 0.43}}, "relaxed_at_+1,_in_r²SCAN_at_the_lower_cutoff": {"over_the_form_given_at_+1_eV": 0.1, "film's_furthest_atom_from_its_first_place_Å": 0.83}}], "level_(+1/−1)_from_the_conduction_edge_eV": {"r²SCAN": 0.49, "HSE06": 0.33, "DD-PBE0": -0.01, "HISS": 0.12, "HSE06, relaxed": 0.28}, "that_level_with_each_form_at_−1_eV": {"searched as H⁻ on metal": {"r²SCAN": 0.92, "HSE06": 0.82, "DD-PBE0": 0.47, "HISS": 0.52, "HSE06, relaxed": 0.78}, "searched as a hydroxyl beside two trapped electrons": {"r²SCAN": 0.49, "HSE06": 0.33, "DD-PBE0": -0.01, "HISS": 0.12, "HSE06, relaxed": 0.28}}, "that_level_with_the_lower_forms_one_hop_away_eV": {"r²SCAN": 0.38, "HSE06": 0.21, "DD-PBE0": -0.13, "HISS": -0.03, "HSE06, relaxed": 0.16}, "stable_charge_at_the_conduction_edge,_before_any_hop": {"r²SCAN": "+1", "HSE06": "+1", "DD-PBE0": "−1", "HSE06, relaxed": "+1"}, "those_methods_agree_on_it": false, "notes": ["In the first form at −1, the film doesn't go back once the defect is undone, but in r²SCAN stays 1.29 eV over where it began.", "In HISS, the other charge is the stable one after that hop.", "In the second form at −1, in r²SCAN, the highest filled level lies over the conduction edge or within 0.3 eV of it, so in a larger cell the band may take its electrons.", "In the second form at −1, the film doesn't go back once the defect is undone, but in r²SCAN stays 0.12 eV over where it began."], "note_on_the_runs": "A run of rough relaxations has up to four, with the time of all and the steps of the longest.", "run_times": ["rough r²SCAN relaxations of a search, in our DFT code, 59 runs (165 to 166 atoms): 96 to 4,207 s each on 4 vCPUs (AMD EPYC, AMD EPYC 9755, Intel Xeon).", "relaxations with a learned potential, and not DFT, 2 runs (166 atoms): 7 to 8 s each on one shared H100.", "r²SCAN relaxation and single point, in our DFT code, 6 runs (165 to 166 atoms): 283 to 755 s each on 8 vCPUs (AMD EPYC, AMD EPYC 9755, Intel Xeon).", "single points in HSE06, DD-PBE0, HISS, with the search for lower states, in our DFT code, 4 runs (165 to 166 atoms): 49 to 72 s each on one H100.", "HSE06 relaxation and single point, in our DFT code, 4 runs (165 to 166 atoms): 30 to 42 s each on one H100.", "r²SCAN force constants by finite differences, in our DFT code, 3 runs (166 atoms): 399 to 1,034 s each on 8 vCPUs (AMD EPYC 9755, Intel Xeon).", "the molecule H₂ in each method, in our DFT code (2 atoms): 44 s on one H200.", "single points in r²SCAN, HSE06, DD-PBE0, HISS, with the search for lower states, in our DFT code (165 atoms): 149 s on one H100.", "single points in HSE06, with the search for lower states, in our DFT code (165 atoms): 46 s on one H100."]}